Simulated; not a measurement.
{"formula": "Zr3TiBi2", "space_group": "Immm", "property": "electric field gradients and quadrupole couplings", "method": {"name": "r²SCAN", "program": "dft", "known_error": "In our tests on 74 crystals, none a known magnet or with a U, 83 quadrupole couplings lay typically 10% from the measured ones, but small ones can be far off, and in four salts with nearly degenerate d orbitals Fe's Mössbauer splittings were mostly 1.6 to 3 times too large."}, "notes": ["The gradients are for atoms at rest. Vzz is the tensor's principal value of largest size. A coupling is the size of eQVzz/h, for the isotope's tabulated quadrupole moment Q (Stone, IAEA, INDC(NDS)-0833, 2021, and for Bi arXiv:2503.19488). A site's number counts its element's sites in the structure's order. The gradients are calculated with harder PAW data than usual, which can change the gradients at elements other than Bi by about a tenth.", "Spin–orbit coupling is left out, which can move the gradients at and beside Bi. In our tests it moved some heavy elements' by next to nothing, and Bi's in Bi₂Se₃ by over half.", "The gradients are those of the magnetic state, whose order, uneven filling of the orbitals or slight distortion can give a site a gradient or an asymmetry that the structure's symmetry forbids. Where it makes a site's atoms differ, the largest is given. An NQR line leaves out the hyperfine field of that order, which would split it."], "caution": "Some of these results are doubtful; see the notes after them.", "structure": {"cell": {"a": 4.018, "b": 4.333, "c": 15.803}, "sites": [["Zr", "2a", 0, 0, 0], ["Zr", "4j", 0.5, 0, 0.1728], ["Ti", "2c", 0.5, 0.5, 0], ["Bi", "4j", 0.5, 0, 0.3627]], "relaxed_in": "r²SCAN", "starting_structure": "a calculated one from the Alexandria database"}, "values": {"sites": {"Zr1": {"Vzz_1e21_V_per_m2": -8.17, "asymmetry": 0.45, "isotope": "91Zr", "quadrupole_coupling_size_MHz": 34.7, "highest_NQR_line_MHz": 10.1}, "Zr2": {"Vzz_1e21_V_per_m2": -8.3, "asymmetry": 0.06, "isotope": "91Zr", "quadrupole_coupling_size_MHz": 35.3, "highest_NQR_line_MHz": 10.6}, "Ti": {"Vzz_1e21_V_per_m2": -4.67, "asymmetry": 0.04, "isotope": "49Ti", "quadrupole_coupling_size_MHz": 27.9, "highest_NQR_line_MHz": 5.97}, "Bi": {"Vzz_1e21_V_per_m2": 0.52, "asymmetry": 0.65, "Vzz_axis": "at 32° to its shortest bond (to Ti)", "isotope": "209Bi", "quadrupole_coupling_size_MHz": 5.31, "highest_NQR_line_MHz": 0.854}}}, "ground_state": {"method": "r²SCAN", "program": "dft", "energy_above_hull_meV_per_atom": 0, "magnetic_order": "antiferromagnetic"}, "notes_on_the_results": {"notes": ["At Bi, a coarser mesh of k-points changes the gradient by 16%.", "By Löwdin's projections, Bi's p orbital along the axis of Vzz holds 1.25 electrons, and the two across it 1.26 each on average. These counts move charge from anions to cations, so they compare only between sites with like neighbours, and to about 0.03 electron. In our tests an imbalance of under 0.2 electron followed the gradient poorly.", "At Zr1, Zr2 and Ti, a coarser mesh of k-points may change the gradient by up to a quarter, or by 0.04 × 10²¹ V/m² where it is small.", "The remaining notes are on the crystal's structure and ground state.", "Only some starts reach its moments, and DFT often gives such a metal moments that the real one lacks, so this one's may not be real.", "In its magnetic order, a distortion strains the crystal by up to 0.2% and shifts atoms by up to 0.02 Å, which is averaged out in the structure that is given."]}, "run_times": {"this_property": ["r²SCAN single point with electric field gradients, 2 runs (12 atoms, spin-polarised, 800 eV cutoff): 3.3 min (360 k-points) and 5.4 min (756 k-points) on 16 vCPUs (AMD EPYC).", "r²SCAN single point (12 atoms, 360 k-points, spin-polarised): 47 s on 16 vCPUs (AMD EPYC).", "Together these used 2.5 vCPU-hours."]}}